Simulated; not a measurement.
{"formula": "CaFeBN", "space_group": "P4/nmm", "property": "magnetic moments under pressure", "method": {"name": "r²SCAN, from cells of slightly less and more volume with the shape and atoms relaxed, at 0 K", "program": "dft", "known_error": "In our tests of r²SCAN on three strongly magnetic metals, the net moment's fall with pressure was within 12% of the measured one in two of them, but three times too small in YFe₂, and in 29 crystals whose d ln m/d ln V was 1 or more, another meta-GGA found no magnetic order in half, and typically differed by a factor of two in the rest."}, "notes": ["The remaining notes are on the crystal's structure and ground state.", "r²SCAN can give a metal moments that are too large, or that the real one lacks, and can choose the wrong order."], "caution": "Some of these results are doubtful; see the notes after them.", "structure": {"origin_choice": 2, "cell": {"a": 3.475, "c": 8.02}, "sites": [["Ca", "2c", 0.25, 0.25, 0.346], ["Fe", "2a", 0.75, 0.25, 0], ["B", "2c", 0.25, 0.25, 0.8222], ["N", "2c", 0.25, 0.25, 0.6519]], "relaxed_in": "r²SCAN", "starting_structure": "a calculated one from the Alexandria database"}, "values": {"log_moment_slope_with_log_volume": 1.04, "hydrostatic_bulk_modulus_GPa": 122}, "ground_state": {"method": "r²SCAN", "program": "dft", "energy_above_hull_meV_per_atom": 95, "magnetic_order": "ferromagnetic"}, "notes_on_the_results": {"notes": ["With 2% less and more volume (steps of 0.02 in ln V), and the shape and atoms relaxed, in the same magnetic order, the pressure changes by +2.58 and −2.30 GPa, which is a bulk modulus of 122 GPa. Each 1% of volume changes a by 0.33% and c by 0.33%.", "The integral of the spin density's size, which is 0.68 μB per atom, changes by −1.81% when squeezed and by +2.34% when stretched, so d ln m/d ln V is 1.04. The net moment changes by −0.015 and +0.021 μB per formula unit.", "Its elastic constants didn't settle whether the structure is mechanically stable, and these results are for it with its symmetry kept.", "The remaining notes are on the crystal's structure and ground state.", "Without a U, r²SCAN may turn an insulating nitride with moments into a metal: in our tests HSE06 opened a gap of over 0.3 eV in 12 of 40 such metals."]}, "run_times": {"this_property": ["r²SCAN relaxation in a fixed cell, 7 runs (8 atoms, 864 k-points, spin-polarised): from 8 s (3 steps) to 44 s (5 steps) on 16 vCPUs (Intel Xeon), summing to 2.7 min."]}}